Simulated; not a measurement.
{"formula": "Rb2LiAmBr6", "space_group": "Fm-3m", "property": "band gap", "method": {"name": "HSE06, without phonons or spin–orbit coupling", "program": "our DFT code", "known_error": "We have no test on such magnets, and in our tests on four magnetic dioxides of actinides HSE06 missed the measured gap by 0.3 eV on average."}, "notes": ["The least direct gap is taken within one spin.", "With americium this gap may depend on the code: in our one test, of its diiodide, VASP's was 0.4 eV narrower than our DFT code's.", "Spin–orbit coupling, which is left out, splits a partly filled f shell, and may change this gap markedly.", "The remaining notes are on the crystal's structure and ground state.", "Nearly all the compounds of Am from which the hull is built are copies of like elements' compounds, so a missing competing phase is likelier than usual.", "A partly filled 5f shell has several states in r²SCAN, and a calculation can end in one that is up to 0.1 eV per atom above the lowest, with another gap and another ranking of the magnetic orders. In our tests against measurement, r²SCAN bound trivalent americium too weakly, by about 0.8 eV for each Am atom, and tetravalent by 0.4. So it can make americium divalent where it really isn't.", "The ground state's moments on americium are the spins alone, without the orbital moments that spin–orbit coupling brings. In trivalent americium, the usual kind, the orbital moment cancels the spin, so americium may really have no moment.", "r²SCAN puts the filled 5f levels of americium too high and the empty ones too low, so the real gap may be much wider than r²SCAN's, as it was by 1.5 to 2 eV in our tests of three dioxides.", "r²SCAN+rVV10 can choose the wrong magnetic order, or give one to a crystal that really has none."], "caution": "The crystal's structure or ground state is in some doubt; see the notes after the results.", "structure": {"cell": {"a": 10.977}, "sites": [["Rb", "8c", 0.25, 0.25, 0.25], ["Li", "4a", 0, 0, 0], ["Am", "4b", 0.5, 0.5, 0.5], ["Br", "24e", 0.2427, 0, 0]], "relaxed_in": "r²SCAN+rVV10", "starting_structure": "a guess, made by putting other elements into another crystal's structure, with its cell estimated from like compounds, by learned potentials and a fit to DFT's volumes"}, "values": {"band_gap_eV": 2.44, "gap_type": "indirect", "least_direct_gap_eV": 2.49, "least_direct_gap_at": "L", "band_gap_with_spin_orbit_eV": null}, "ground_state": {"method": "r²SCAN+rVV10", "program": "our DFT code", "energy_above_hull_meV_per_atom": 44, "band_gap_eV": 0.4, "band_gap_with_spin_orbit_eV": 0.34, "magnetic_order": "ferromagnetic", "kind_of_order_is_decided_in_this_method": false}, "notes_on_the_results": {"notes": ["Both edges belong to the majority spin.", "HSE06 with spin–orbit coupling isn't set up here for magnets. The change that the coupling makes in r²SCAN+rVV10 would leave a gap of 2.38 eV, but what it does to this partly filled shell there needn't hold in HSE06.", "The remaining notes are on the crystal's structure and ground state.", "The magnetic order is undecided, since the lowest states are too close to rank with confidence.", "A distortion to a lower symmetry strains the crystal by up to 1.3% and shifts atoms by up to 0.03 Å, which is averaged out in the structure that is given."]}, "run_times": {"this_property": ["Our DFT code, HSE06 single point with band energies, 2 runs (10 atoms, 3×3×3 k-mesh, bands at 3 k-points, spin-polarised): 1.8 to 4.2 min each on 16 vCPUs (Intel Xeon).", "Our DFT code, PBEsol+U single point, 2 runs (10 atoms, 2×2×2 k-mesh, spin-polarised): 10 to 12 s each on 4 vCPUs (Intel Xeon).", "Our DFT code, PBEsol+U search for the lowest filling of the orbitals (10 atoms, 2×2×2 k-mesh, spin-polarised, light settings): 31 s on 4 vCPUs (Intel Xeon).", "Together these used 1.7 vCPU-hours."]}}